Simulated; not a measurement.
{"material": "amorphous SiO₂/largely crystalline HfO₂ with an oxide layer of 75% Pr and 25% Sr", "family": "dipole layers between amorphous silica and largely crystalline hafnia", "design": {"dopant": "Sr", "codopant": "Pr", "share": 75}, "added_cations_1e14_per_cm2": {"Pr": 5.44, "Sr": 1.81}, "method": "Learned potentials made this structure. NEP89 quenched the two films, and PET-MAD relaxed them, and then, with every mass set to 25 u, melted the middle of the stack at 5000 K, held it at 3200 K for 4.5 ps, cooled it to 1400 K in 9 ps and then to 100 K, and relaxed it. r²SCAN in our DFT code at 500 eV (PAW, Γ point, dipole correction) then relaxed it for up to 12 steps, towards 0.12 eV/Å. Atoms tagged 0 stayed where the potentials put them, and those tagged 2 moved as one body. The undoped stacks' and crystalline oxides' values were calculated beforehand in our DFT code, with the same PAW files. A threshold shift is the vacuum step of a blank, which is the same stack with a layer of HfO₂, less this stack's. The learned potential is poor for open 4f shells, so it melted La in place of Pr, and only the DFT relaxation tells the two apart. There Pr is trivalent, with its 4f electrons held in the core, so their levels are left out of the gap.", "check_against_measurements": "This method missed its check: for six elements, differences between mean shifts were 0.32 V off, where 0.25 was allowed and predicting no change gives 0.44. That supports a large change's direction, and not its size. The other quantities are unchecked. No measured shift was compared for Pr. Measured with Sr alone, in other stacks: the most negative of five caps of unknown dose (Kirsch et al., Applied Physics Letters, 2008), whose shifts were 0.25 to 0.6 V in size (Sivasubramani et al., VLSI Symposium 2007).", "limits": "There is no silicon channel, gate metal or fixed charge, and the layer was put at the interface by hand. The potentials have no explicit long-range electrostatics. PET-MAD's energies favour large dipoles more than r²SCAN's do, so it probably exaggerates differences between layers. The slab's free faces can set its gap. The melt's height is fixed by an assumed volume for each oxide, which the added thickness mostly repeats.", "note": "This is one small glass. Its step scatters from glass to glass by 0.6 to 1.2 V, depending on the layer, so only the mean of many is a prediction. A state's shares are as our DFT code divides it among the atoms, and another division would give other shares.", "caution": "Some of these results are doubtful; see the notes after them.", "zero_of_the_shifts": "The blank only adds HfO₂ to HfO₂, which should shift nothing, yet its vacuum step lies 0.26 ± 0.05 V from that of the stack with no layer, for an unknown cause. So the zero of these shifts is unsure by about that much, and those from the blank were mostly more negative than the measured ones.", "threshold_shift_of_all_cells_V": {"mean": -0.801, "standard_error": 0.067, "cells": 128, "mean_from_the_stack_with_no_layer": -0.536}, "r2SCAN": {"vacuum_step_hafnia_less_silica_eV": -0.923, "slab_gap_eV": 3.903, "highest_filled_state_shares": {"Si": 0.01, "O": 0.94, "Hf": 0.0, "Sr": 0.01, "Pr": 0.04}, "lowest_empty_state_shares": {"Si": 0.0, "O": 0.4, "Hf": 0.6, "Sr": 0.0, "Pr": 0.0}, "threshold_shift_V": -0.856, "largest_force_left_eV_per_angstrom": 0.077, "dopants": {"Pr": {"effective_coordination_number": 5.25, "oxygen_bond_angstrom": 2.385, "share_of_its_oxygens_on_Si": 0.44, "share_of_its_oxygens_on_Hf": 0.56}, "Sr": {"effective_coordination_number": 3.9, "oxygen_bond_angstrom": 2.445, "share_of_its_oxygens_on_Si": 0.44, "share_of_its_oxygens_on_Hf": 0.44}}, "Si_O_Si_bridges": 43, "oxygens_on_one_Si": 10, "O_O_bonds": 0}, "structure_from_the_learned_potentials": {"cell_angstrom": [10.5, 10.5, 30.0], "elements": "Si O O Si O O O O O O O O O O Si O O O O Si O Si O Si O O O Si O O Si O Si Si O O O O O Si O O Si Si Si Si Si O O O O O O Si Si O O O Si Si Si Si O O O O O O Si Si O O O O O Hf O O Hf Hf O O O Hf Hf O Hf O Hf O O Hf O O O O O O O O O O Hf Hf O Hf O Hf Hf Hf O O Hf O O O O O O O O Hf O O O O O O Hf O O Hf O Hf Hf O Hf O Hf Hf Hf O O O Sr Pr Pr O Pr O O Sr O O Pr O O Pr O Pr O O O", "tags": "0110000011001011011111110101001001100110111010111110011011000011000001101222211212122212221112222212212111211111211122111211212112221111222121221111111111111111111", "positions_angstrom": [[5.218, 5.362, 8.245], [1.007, 5.93, 12.076], [8.077, 3.932, 9.446], [4.324, 3.213, 6.356], [1.137, 1.319, 6.172], [6.629, 0.207, 6.375], [0.399, 10.289, 8.326], [4.559, 6.758, 7.686], [1.69, 5.31, 9.556], [3.617, 7.853, 12.611], [2.836, 3.386, 5.714], [2.194, 7.564, 6.902], [0.714, 7.958, 10.214], [7.838, 1.337, 8.492], [1.912, 3.632, 9.534], [1.813, 3.851, 13.429], [4.456, 1.588, 6.485], [8.853, 9.22, 9.64], [5.345, 5.276, 9.828], [4.247, 0.679, 14.979], [1.1, 2.84, 10.63], [4.755, 9.517, 9.592], [4.326, 9.985, 11.085], [5.98, 4.81, 13.204], [0.028, 6.51, 5.754], [3.815, 2.19, 14.479], [10.154, 7.907, 7.907], [0.472, 4.714, 13.144], [5.563, 3.87, 5.48], [4.366, 4.037, 7.779], [8.44, 2.776, 12.797], [4.326, 9.26, 6.534], [7.028, 4.199, 6.182], [8.691, 5.402, 9.162], [4.109, 10.344, 13.574], [3.38, 8.829, 8.898], [7.637, 2.713, 6.39], [6.132, 8.64, 9.783], [6.043, 8.826, 12.872], [1.472, 2.885, 6.451], [0.264, 5.517, 14.528], [7.732, 6.729, 9.235], [7.666, 8.138, 10.044], [0.607, 7.782, 6.584], [0.729, 6.276, 10.501], [0.201, 0.11, 6.705], [7.231, 7.73, 12.987], [3.476, 3.387, 10.109], [8.199, 2.081, 11.272], [5.685, 0.872, 15.675], [5.118, 5.038, 14.532], [1.792, 2.91, 8.042], [9.182, 0.542, 6.394], [4.974, 3.838, 10.492], [7.583, 2.427, 9.778], [9.522, 5.233, 7.803], [8.069, 8.0, 11.605], [8.668, 1.628, 13.901], [10.381, 8.952, 9.139], [7.81, 1.194, 6.89], [5.103, 0.162, 6.927], [3.623, 8.076, 7.473], [9.731, 5.736, 10.334], [5.968, 2.629, 10.049], [5.194, 0.178, 8.534], [0.514, 9.245, 5.87], [6.644, 5.122, 7.477], [0.252, 3.848, 5.978], [9.777, 5.136, 6.216], [4.503, 9.16, 12.546], [8.178, 8.022, 14.228], [8.309, 4.967, 5.494], [1.665, 7.365, 18.839], [5.378, 8.456, 22.695], [5.379, 5.737, 22.51], [1.881, 6.992, 24.092], [1.88, 5.738, 22.51], [0.044, 0.344, 15.709], [1.835, 6.084, 20.385], [5.376, 1.736, 24.084], [0.05, 7.245, 20.681], [3.626, 0.443, 24.448], [3.6, 9.784, 20.849], [7.127, 9.574, 22.981], [0.128, 4.329, 22.998], [1.875, 3.211, 22.702], [2.016, 0.488, 20.254], [7.124, 2.883, 24.518], [8.875, 1.736, 24.086], [8.878, 3.214, 22.705], [5.627, 9.733, 18.76], [1.417, 9.314, 15.917], [1.234, 1.035, 13.358], [7.127, 8.138, 24.514], [1.871, 0.488, 22.497], [8.882, 5.742, 22.517], [8.874, 0.489, 22.498], [1.88, 8.458, 22.694], [1.797, 4.764, 18.807], [0.125, 2.883, 24.52], [5.376, 0.485, 22.496], [6.669, 6.21, 12.797], [3.628, 4.326, 22.991], [3.33, 3.394, 19.089], [0.082, 4.647, 20.813], [8.926, 6.012, 20.427], [3.629, 8.14, 24.513], [5.391, 5.839, 20.305], [7.321, 3.374, 19.14], [0.087, 3.578, 18.807], [7.179, 4.554, 20.846], [5.775, 7.016, 18.582], [5.378, 6.99, 24.093], [0.012, 8.399, 16.997], [3.264, 3.132, 17.126], [5.356, 4.18, 18.882], [7.124, 0.442, 24.453], [3.631, 5.695, 24.465], [3.724, 6.953, 20.318], [7.15, 9.729, 20.88], [6.852, 1.693, 20.167], [3.629, 9.574, 22.977], [3.595, 4.504, 20.845], [1.502, 2.304, 19.602], [7.129, 5.695, 24.471], [2.909, 7.844, 16.15], [8.879, 8.461, 22.703], [0.094, 10.102, 20.704], [8.714, 0.573, 20.374], [5.378, 3.21, 22.699], [0.136, 5.696, 24.474], [1.874, 1.736, 24.085], [8.851, 4.755, 18.77], [5.336, 0.358, 20.364], [7.139, 8.38, 19.228], [1.708, 9.963, 18.601], [0.13, 9.576, 22.979], [0.123, 0.441, 24.454], [8.881, 6.993, 24.099], [0.083, 8.571, 18.994], [7.127, 4.328, 22.996], [10.301, 2.886, 16.984], [3.626, 2.884, 24.514], [0.133, 8.139, 24.513], [9.292, 6.728, 15.895], [5.265, 3.305, 16.084], [2.608, 6.648, 14.214], [3.886, 1.574, 19.761], [1.487, 2.29, 15.426], [7.14, 3.658, 13.325], [2.998, 0.212, 15.935], [9.936, 9.994, 13.218], [9.671, 3.85, 12.699], [9.181, 2.278, 19.529], [3.713, 8.293, 18.28], [7.274, 2.824, 17.228], [4.97, 4.147, 12.075], [2.702, 1.958, 12.189], [1.019, 8.43, 14.259], [8.519, 1.122, 16.315], [8.828, 7.366, 18.769], [7.108, 7.068, 20.742], [8.676, 9.962, 18.718]]}, "structure_after_r2SCAN": {"cell_angstrom": [10.5, 10.5, 30.0], "elements": "Si O O Si O O O O O O O O O O Si O O O O Si O Si O Si O O O Si O O Si O Si Si O O O O O Si O O Si Si Si Si Si O O O O O O Si Si O O O Si Si Si Si O O O O O O Si Si O O O O O Hf O O Hf Hf O O O Hf Hf O Hf O Hf O O Hf O O O O O O O O O O Hf Hf O Hf O Hf Hf Hf O O Hf O O O O O O O O Hf O O O O O O Hf O O Hf O Hf Hf O Hf O Hf Hf Hf O O O Sr Pr Pr O Pr O O Sr O O Pr O O Pr O Pr O O O", "tags": "0110000011001011011111110101001001100110111010111110011011000011000001101222211212122212221112222212212111211111211122111211212112221111222121221111111111111111111", "positions_angstrom": [[5.218, 5.362, 8.245], [0.922, 5.814, 12.038], [8.049, 3.929, 9.445], [4.324, 3.213, 6.356], [1.137, 1.319, 6.172], [6.629, 0.207, 6.375], [0.399, 10.289, 8.326], [4.559, 6.758, 7.686], [1.658, 5.327, 9.513], [3.435, 7.676, 12.368], [2.836, 3.386, 5.714], [2.194, 7.564, 6.902], [0.719, 7.95, 10.205], [7.838, 1.337, 8.492], [1.84, 3.651, 9.514], [1.605, 3.676, 13.377], [4.456, 1.588, 6.485], [8.858, 9.173, 9.69], [5.267, 5.244, 9.834], [3.843, 0.448, 14.892], [0.954, 2.898, 10.572], [4.749, 9.515, 9.585], [4.276, 9.96, 11.067], [5.81, 4.673, 13.161], [0.028, 6.51, 5.754], [3.445, 1.949, 14.325], [10.154, 7.907, 7.907], [0.309, 4.589, 13.069], [5.563, 3.87, 5.48], [4.366, 4.037, 7.779], [8.265, 2.675, 12.749], [4.326, 9.26, 6.534], [7.028, 4.199, 6.182], [8.657, 5.395, 9.146], [3.776, 10.065, 13.526], [3.38, 8.829, 8.898], [7.637, 2.713, 6.39], [6.124, 8.645, 9.759], [5.835, 8.672, 12.852], [1.472, 2.885, 6.451], [0.087, 5.415, 14.43], [7.685, 6.716, 9.21], [7.635, 8.109, 10.05], [0.607, 7.782, 6.584], [0.7, 6.269, 10.479], [0.201, 0.11, 6.705], [7.013, 7.563, 12.946], [3.377, 3.323, 10.079], [8.038, 2.016, 11.23], [5.27, 0.674, 15.599], [4.941, 4.897, 14.483], [1.792, 2.91, 8.042], [9.182, 0.542, 6.394], [4.877, 3.778, 10.434], [7.515, 2.425, 9.736], [9.522, 5.233, 7.803], [7.938, 7.937, 11.628], [8.44, 1.476, 13.803], [10.381, 8.952, 9.139], [7.81, 1.194, 6.89], [5.103, 0.162, 6.927], [3.623, 8.076, 7.473], [9.688, 5.771, 10.308], [5.895, 2.629, 9.911], [5.194, 0.178, 8.534], [0.514, 9.245, 5.87], [6.644, 5.122, 7.477], [0.252, 3.848, 5.978], [9.777, 5.136, 6.216], [4.304, 8.99, 12.452], [7.896, 7.753, 14.242], [8.309, 4.967, 5.494], [1.046, 6.935, 18.653], [4.751, 8.003, 22.454], [4.752, 5.284, 22.269], [1.254, 6.538, 23.851], [1.253, 5.285, 22.269], [-0.348, 0.059, 15.54], [1.203, 5.64, 20.166], [4.749, 1.283, 23.843], [-0.582, 6.816, 20.473], [2.999, -0.01, 24.207], [2.988, 9.337, 20.591], [6.5, 9.121, 22.74], [-0.499, 3.876, 22.757], [1.248, 2.758, 22.461], [1.408, 0.069, 20.016], [6.498, 2.43, 24.277], [8.248, 1.283, 23.845], [8.251, 2.761, 22.464], [5.03, 9.32, 18.538], [0.991, 9.06, 15.863], [0.889, 0.878, 13.099], [6.5, 7.685, 24.273], [1.244, 0.034, 22.256], [8.255, 5.289, 22.276], [8.248, 0.036, 22.256], [1.253, 8.005, 22.453], [1.182, 4.342, 18.588], [-0.501, 2.43, 24.278], [4.749, 0.032, 22.255], [6.452, 6.061, 12.644], [3.001, 3.873, 22.75], [2.714, 2.959, 18.857], [-0.535, 4.199, 20.592], [8.314, 5.601, 20.205], [3.002, 7.686, 24.272], [4.782, 5.386, 20.075], [6.738, 2.957, 18.923], [-0.515, 3.166, 18.58], [6.558, 4.125, 20.618], [5.149, 6.572, 18.377], [4.752, 6.537, 23.852], [-0.501, 8.042, 16.77], [2.694, 2.82, 16.903], [4.76, 3.737, 18.644], [6.498, -0.012, 24.212], [3.004, 5.242, 24.224], [3.107, 6.481, 20.16], [6.54, 9.288, 20.638], [6.253, 1.26, 19.921], [3.002, 9.121, 22.736], [2.988, 4.039, 20.612], [0.892, 1.868, 19.342], [6.502, 5.242, 24.23], [2.502, 7.62, 16.086], [8.252, 8.008, 22.462], [-0.515, 9.674, 20.446], [8.093, 0.137, 20.117], [4.751, 2.757, 22.458], [-0.491, 5.242, 24.233], [1.248, 1.283, 23.844], [8.265, 4.347, 18.572], [4.732, -0.056, 20.127], [6.531, 7.948, 18.974], [1.147, 9.549, 18.348], [-0.497, 9.123, 22.738], [-0.504, -0.012, 24.213], [8.254, 6.54, 23.858], [-0.518, 8.152, 18.756], [6.501, 3.875, 22.755], [9.761, 2.61, 16.709], [2.999, 2.431, 24.273], [-0.494, 7.686, 24.272], [8.856, 6.244, 15.824], [4.757, 3.108, 15.966], [2.334, 6.584, 14.065], [3.266, 1.136, 19.532], [1.054, 1.989, 15.208], [7.002, 3.567, 13.33], [2.546, 0.016, 15.796], [9.686, 9.769, 13.084], [9.492, 3.745, 12.639], [8.574, 1.815, 19.208], [3.132, 7.891, 18.251], [6.765, 2.598, 16.991], [4.848, 3.967, 12.031], [2.487, 1.852, 12.086], [0.815, 8.322, 14.091], [8.065, 0.911, 16.078], [8.235, 6.945, 18.516], [6.501, 6.646, 20.503], [8.056, 9.538, 18.473]]}, "notes_on_the_results": {"known_limit": "Where our DFT code holds a lanthanide's 4f shell in the core, it uses pslibrary's PAW files with an added f projector. That projector was set by agreement with VASP, so a repeat in VASP isn't wholly independent. "}, "run_times": ["melt and quench of 2 cells with the learned potential PET-MAD, 64 runs (163 atoms): 2,326 to 5,967 s each on 4 vCPUs (AMD EPYC, Intel Xeon).", "r²SCAN relaxation in our DFT code, 128 runs (163 atoms): 181 to 1,067 s each on 16 vCPUs (AMD EPYC, Intel Xeon).", "HSE06 single point in our DFT code, 4 runs (163 atoms): 485 to 1,467 s each on 16 vCPUs (AMD EPYC, Intel Xeon)."]}